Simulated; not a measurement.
{"material": "amorphous SiO₂/largely crystalline HfO₂ with an oxide layer of 50% Dy and 50% Zr, at 3.6×10¹⁴ cations/cm²", "family": "thinner and thicker dipole layers between amorphous silica and largely crystalline hafnia", "design": {"dopant": "Dy", "codopant": "Zr", "share": 50, "cations": 4}, "added_cations_1e14_per_cm2": {"Dy": 1.81, "Zr": 1.81}, "method": "Learned potentials made this structure. NEP89 quenched the two films, and PET-MAD relaxed them, and then, with every mass set to 25 u, melted the middle of the stack at 5000 K, held it at 3200 K for 4.5 ps, cooled it to 1400 K in 9 ps and then to 100 K, and relaxed it. r²SCAN in our DFT code at 500 eV (PAW, Γ point, dipole correction) then relaxed it for up to 12 steps, towards 0.12 eV/Å. Atoms tagged 0 stayed where the potentials put them, and those tagged 2 moved as one body. The undoped stacks' and crystalline oxides' values were calculated beforehand in our DFT code, with the same PAW files. A threshold shift is the vacuum step of a blank, which is the same stack with a layer of HfO₂, less this stack's. The learned potential is poor for open 4f shells, so it melted Y in place of Dy, and only the DFT relaxation tells the two apart. There Dy is trivalent, with its 4f electrons held in the core, so their levels are left out of the gap. The blank's layer has as many cations as this one. What HSE06 adds to the blank is taken from a blank with eight. No cell was tested for whether bonds still join the silica to the hafnia.", "check_against_measurements": "At this dose the method failed its check. With La, Al and Y, mean shifts from the blank were 0.165 V off, where predicting no shift gives 0.166, though the three came out in the measured order. From the stack with no layer, which wasn't the check's zero, they were 0.05 V off. The measured values were interpolated or scaled from other doses, and the other elements and quantities are unchecked at this one. Measured with Dy alone, in other stacks: about −0.25 V from a 1 nm cap, of which an unknown share reached the interface (Van Elshocht et al., Journal of Vacuum Science and Technology B 27, 209, 2009). No measured shift was compared for Zr.", "limits": "There is no silicon channel, gate metal or fixed charge, and the layer was put at the interface by hand. The potentials have no explicit long-range electrostatics. PET-MAD's energies favour large dipoles more than r²SCAN's do, so it probably exaggerates differences between layers. The slab's free faces can set its gap. The melt's height is fixed by an assumed volume for each oxide, which the added thickness mostly repeats.", "note": "This is one small glass. Its step scatters from glass to glass by 0.6 to 1.2 V, depending on the layer, so only the mean of many is a prediction. A state's shares are as our DFT code divides it among the atoms, and another division would give other shares.", "caution": "Some of these results are doubtful; see the notes after them.", "zero_of_the_shifts": "The blank only adds HfO₂ to HfO₂, which should shift nothing, yet its vacuum step lies 0.21 ± 0.05 V from that of the stack with no layer, for an unknown cause. So the zero of these shifts is unsure by about that much, and those from the blank were mostly more negative than the measured ones. This layer's mean shift is negative from the blank and positive from the stack with no layer, so the calculation doesn't show which way it moves a threshold.", "threshold_shift_of_all_cells_V": {"mean": -0.064, "standard_error": 0.065, "cells": 128, "mean_from_the_stack_with_no_layer": 0.15}, "r2SCAN": {"vacuum_step_hafnia_less_silica_eV": -1.138, "slab_gap_eV": 4.307, "highest_filled_state_shares": {"O": 0.94, "Si": 0.0, "Hf": 0.05, "Zr": 0.0, "Dy": 0.01}, "lowest_empty_state_shares": {"O": 0.39, "Si": 0.0, "Hf": 0.61, "Zr": 0.0, "Dy": 0.0}, "threshold_shift_V": -0.233, "largest_force_left_eV_per_angstrom": 0.107, "dopants": {"Dy": {"effective_coordination_number": 4.93, "oxygen_bond_angstrom": 2.268, "share_of_its_oxygens_on_Si": 0.3, "share_of_its_oxygens_on_Hf": 0.6}, "Zr": {"effective_coordination_number": 4.8, "oxygen_bond_angstrom": 2.05, "share_of_its_oxygens_on_Si": 0.4, "share_of_its_oxygens_on_Hf": 0.5}}, "Si_O_Si_bridges": 42, "oxygens_on_one_Si": 12, "O_O_bonds": 0}, "structure_from_the_learned_potentials": {"cell_angstrom": [10.5, 10.5, 28.0], "elements": "O O O O O O O O O Si O O Si Si O Si Si Si O O O O O O O Si O O O O O Si O O O O O O O O O O Si Si Si O Si O O O Si O O O Si Si O O Si Si Si O Si O Si Si O O Si O Si Si O Hf O O O O O O O Hf Hf O O O Hf Hf O Hf O O O Hf Hf O Hf O O O Hf O O O O O O Hf O O O O Hf O O Hf O Hf Hf O O O O Hf O Hf O O O O O Hf O Hf Hf O Hf Hf O Hf O Hf O O Zr O O Dy Zr O O O O O Dy", "tags": "10010001001010111010110111011000110111100011001000000010111011111011000022212112122111212112221111111212121121222111112212211211122222122122212211111111111", "positions_angstrom": [[3.323, 5.53, 12.344], [7.977, 2.748, 6.966], [0.426, 9.484, 7.548], [4.01, 8.419, 13.287], [2.584, 2.646, 5.838], [4.185, 0.449, 6.299], [9.515, 9.741, 5.361], [1.765, 5.698, 10.074], [2.039, 4.202, 7.864], [7.746, 1.691, 8.161], [3.107, 2.419, 13.08], [6.371, 1.012, 7.704], [3.166, 1.831, 9.208], [0.568, 9.525, 5.921], [5.888, 6.389, 11.644], [5.063, 4.321, 9.236], [1.915, 6.179, 11.622], [9.56, 9.828, 8.336], [6.299, 10.497, 10.46], [1.297, 8.131, 5.424], [8.286, 6.013, 10.378], [3.999, 0.579, 9.705], [8.597, 4.931, 5.724], [7.659, 8.356, 11.29], [7.534, 2.145, 9.727], [5.049, 5.608, 16.514], [0.085, 3.268, 6.336], [8.054, 6.489, 13.095], [4.953, 4.097, 10.828], [8.351, 9.051, 7.58], [9.152, 0.88, 8.166], [5.559, 10.349, 6.957], [6.567, 2.092, 12.262], [0.677, 5.697, 12.507], [2.138, 6.81, 7.6], [2.275, 2.148, 10.542], [9.672, 9.341, 9.853], [0.663, 3.857, 14.547], [3.923, 5.851, 15.342], [9.245, 4.48, 8.308], [2.243, 1.184, 7.99], [7.773, 6.522, 7.675], [7.477, 6.784, 11.598], [3.317, 8.85, 11.918], [9.147, 3.828, 6.8], [1.614, 5.299, 5.541], [6.589, 3.117, 13.559], [8.038, 7.598, 5.338], [1.598, 0.23, 5.588], [6.657, 4.666, 8.935], [1.607, 3.85, 6.346], [4.051, 5.562, 8.858], [10.165, 6.702, 6.704], [6.602, 9.758, 5.817], [7.183, 1.226, 11.045], [1.216, 6.734, 6.265], [2.111, 3.932, 16.804], [4.341, 8.748, 10.668], [5.014, 9.866, 9.723], [2.69, 1.112, 6.421], [4.915, 5.144, 12.03], [2.105, 7.794, 11.633], [8.921, 9.379, 11.292], [2.621, 10.341, 12.122], [2.243, 1.526, 12.076], [8.066, 5.465, 8.856], [4.287, 2.955, 8.705], [8.48, 0.416, 11.597], [8.619, 6.443, 6.302], [5.19, 9.317, 8.189], [2.451, 5.576, 8.612], [8.099, 9.102, 5.968], [5.644, 3.924, 20.844], [4.175, 7.424, 22.232], [2.879, 2.177, 22.607], [4.821, 6.878, 17.55], [5.321, 9.174, 22.657], [1.791, 0.427, 16.925], [9.743, 10.439, 17.697], [8.174, 3.925, 20.654], [8.086, 3.731, 13.672], [6.761, 5.674, 21.135], [1.51, 2.177, 21.132], [7.62, 7.818, 16.902], [2.095, 5.668, 18.869], [10.0, 4.093, 17.133], [1.511, 9.176, 21.129], [7.486, 6.939, 15.099], [0.072, 2.174, 22.658], [3.124, 0.254, 18.419], [7.216, 5.65, 18.934], [2.88, 9.179, 22.604], [2.878, 5.68, 22.605], [4.174, 0.424, 22.234], [8.504, 3.889, 18.557], [1.848, 2.133, 18.964], [3.125, 3.629, 18.444], [6.838, 2.32, 19.049], [6.522, 5.448, 15.862], [10.114, 10.238, 15.183], [8.14, 0.662, 18.553], [2.924, 7.426, 20.647], [4.239, 1.888, 17.978], [5.319, 5.673, 22.657], [9.424, 6.158, 15.351], [8.129, 5.677, 22.611], [2.077, 7.369, 16.789], [0.598, 10.037, 13.538], [0.394, 3.926, 20.845], [7.278, 9.143, 19.005], [0.395, 7.426, 20.844], [0.073, 9.176, 22.657], [9.425, 7.425, 22.237], [9.943, 8.929, 12.437], [1.768, 8.93, 14.76], [5.867, 8.936, 17.317], [5.791, 8.129, 15.295], [6.053, 2.311, 16.899], [4.173, 3.923, 22.235], [8.175, 0.426, 20.652], [9.766, 5.656, 18.95], [8.131, 2.177, 22.612], [8.176, 7.424, 20.653], [0.543, 5.764, 17.369], [4.866, 4.202, 17.325], [6.762, 2.176, 21.137], [4.464, 9.162, 18.928], [6.524, 0.331, 17.135], [1.785, 9.125, 18.901], [2.924, 0.426, 20.648], [5.646, 0.426, 20.845], [9.427, 0.424, 22.236], [0.396, 0.426, 20.841], [1.51, 5.677, 21.131], [3.112, 7.597, 18.559], [5.321, 2.174, 22.662], [6.762, 9.175, 21.134], [0.63, 9.268, 16.657], [5.648, 7.424, 20.844], [9.424, 3.925, 22.238], [8.13, 9.178, 22.61], [8.465, 7.248, 18.639], [2.922, 3.926, 20.65], [0.072, 5.676, 22.659], [9.745, 4.918, 13.802], [5.474, 4.342, 13.314], [5.961, 2.462, 14.916], [2.754, 4.005, 14.457], [3.603, 8.046, 15.199], [0.755, 1.333, 12.693], [7.988, 2.596, 16.945], [10.17, 7.653, 17.547], [9.515, 2.199, 19.006], [3.946, 9.458, 16.608], [0.265, 2.045, 17.186]]}, "structure_after_r2SCAN": {"cell_angstrom": [10.5, 10.5, 28.0], "elements": "O O O O O O O O O Si O O Si Si O Si Si Si O O O O O O O Si O O O O O Si O O O O O O O O O O Si Si Si O Si O O O Si O O O Si Si O O Si Si Si O Si O Si Si O O Si O Si Si O Hf O O O O O O O Hf Hf O O O Hf Hf O Hf O O O Hf Hf O Hf O O O Hf O O O O O O Hf O O O O Hf O O Hf O Hf Hf O O O O Hf O Hf O O O O O Hf O Hf Hf O Hf Hf O Hf O Hf O O Zr O O Dy Zr O O O O O Dy", "tags": "10010001001010111010110111011000110111100011001000000010111011111011000022212112122111212112221111111212121121222111112212211211122222122122212211111111111", "positions_angstrom": [[3.446, 5.503, 12.358], [7.977, 2.748, 6.966], [0.426, 9.484, 7.548], [4.414, 8.405, 13.179], [2.584, 2.646, 5.838], [4.185, 0.449, 6.299], [9.515, 9.741, 5.361], [1.833, 5.753, 10.091], [2.039, 4.202, 7.864], [7.746, 1.691, 8.161], [3.361, 2.294, 13.051], [6.371, 1.012, 7.704], [3.202, 1.824, 9.191], [0.568, 9.525, 5.921], [6.001, 6.351, 11.605], [5.066, 4.318, 9.21], [2.038, 6.174, 11.647], [9.56, 9.828, 8.336], [6.351, 10.478, 10.444], [1.297, 8.131, 5.424], [8.361, 6.032, 10.334], [4.058, 0.585, 9.681], [8.597, 4.931, 5.724], [7.716, 8.358, 11.319], [7.548, 2.154, 9.715], [5.549, 5.609, 16.397], [0.085, 3.268, 6.336], [8.244, 6.417, 12.999], [4.975, 4.071, 10.798], [8.351, 9.051, 7.58], [9.152, 0.88, 8.166], [5.559, 10.349, 6.957], [6.634, 2.072, 12.224], [0.758, 5.694, 12.447], [2.138, 6.81, 7.6], [2.36, 2.139, 10.553], [9.701, 9.318, 9.843], [1.104, 3.802, 14.415], [4.386, 5.854, 15.267], [9.245, 4.48, 8.308], [2.243, 1.184, 7.99], [7.773, 6.522, 7.675], [7.584, 6.771, 11.573], [3.537, 8.803, 11.916], [9.147, 3.828, 6.8], [1.614, 5.299, 5.541], [6.791, 3.106, 13.484], [8.038, 7.598, 5.338], [1.598, 0.23, 5.588], [6.657, 4.666, 8.935], [1.607, 3.85, 6.346], [4.051, 5.562, 8.858], [10.165, 6.702, 6.704], [6.602, 9.758, 5.817], [7.243, 1.206, 11.016], [1.216, 6.734, 6.265], [2.648, 3.85, 16.681], [4.404, 8.681, 10.567], [5.062, 9.864, 9.706], [2.69, 1.112, 6.421], [5.034, 5.118, 11.995], [2.253, 7.789, 11.782], [8.986, 9.372, 11.3], [2.843, 10.29, 12.099], [2.428, 1.469, 12.065], [8.066, 5.465, 8.856], [4.298, 2.956, 8.662], [8.546, 0.413, 11.562], [8.619, 6.443, 6.302], [5.19, 9.317, 8.189], [2.451, 5.576, 8.612], [8.099, 9.102, 5.968], [6.271, 3.928, 20.7], [4.801, 7.428, 22.087], [3.505, 2.181, 22.462], [5.379, 6.871, 17.448], [5.948, 9.178, 22.513], [2.353, 0.45, 16.764], [10.334, 10.459, 17.596], [8.8, 3.929, 20.51], [8.302, 3.664, 13.533], [7.387, 5.678, 20.991], [2.136, 2.181, 20.987], [8.128, 7.846, 16.771], [2.687, 5.658, 18.739], [10.556, 4.14, 16.973], [2.138, 9.18, 20.985], [7.935, 6.981, 14.964], [0.699, 2.178, 22.514], [3.676, 0.263, 18.272], [7.794, 5.653, 18.774], [3.506, 9.182, 22.46], [3.504, 5.684, 22.461], [4.801, 0.428, 22.09], [9.086, 3.906, 18.401], [2.418, 2.117, 18.829], [3.684, 3.619, 18.328], [7.442, 2.331, 18.904], [6.994, 5.46, 15.699], [10.565, 10.18, 15.12], [8.721, 0.659, 18.411], [3.551, 7.43, 20.503], [4.819, 1.888, 17.912], [5.946, 5.677, 22.513], [9.8, 6.13, 15.181], [8.755, 5.681, 22.466], [2.616, 7.347, 16.692], [0.902, 9.88, 13.428], [1.021, 3.93, 20.701], [7.866, 9.149, 18.865], [1.022, 7.43, 20.7], [0.699, 9.18, 22.513], [10.052, 7.429, 22.093], [10.013, 8.922, 12.442], [2.186, 8.851, 14.66], [6.405, 8.963, 17.193], [6.234, 8.163, 15.188], [6.587, 2.325, 16.816], [4.8, 3.927, 22.091], [8.801, 0.429, 20.508], [10.347, 5.674, 18.847], [8.757, 2.181, 22.468], [8.802, 7.428, 20.508], [1.114, 5.785, 17.295], [5.39, 4.216, 17.233], [7.388, 2.18, 20.993], [5.059, 9.181, 18.826], [7.078, 0.345, 17.006], [2.356, 9.139, 18.768], [3.55, 0.43, 20.504], [6.273, 0.43, 20.7], [10.053, 0.428, 22.091], [1.022, 0.429, 20.696], [2.136, 5.681, 20.987], [3.706, 7.625, 18.426], [5.947, 2.178, 22.517], [7.389, 9.179, 20.99], [1.186, 9.278, 16.548], [6.275, 7.428, 20.699], [10.051, 3.929, 22.094], [8.756, 9.182, 22.465], [9.009, 7.258, 18.484], [3.548, 3.93, 20.506], [0.698, 5.68, 22.515], [10.051, 4.755, 13.776], [5.617, 4.298, 13.264], [6.226, 2.471, 14.869], [3.221, 3.909, 14.43], [4.069, 8.02, 15.098], [0.949, 1.217, 12.671], [8.517, 2.656, 16.76], [10.699, 7.644, 17.377], [10.091, 2.217, 18.831], [4.399, 9.394, 16.565], [0.839, 2.072, 17.028]]}, "notes_on_the_results": {"known_limit": "Where our DFT code holds a lanthanide's 4f shell in the core, it uses pslibrary's PAW files with an added f projector. That projector was set by agreement with VASP, so a repeat in VASP isn't wholly independent. "}, "run_times": ["melt and quench of 2 cells with the learned potential PET-MAD, 64 runs (155 atoms): 1,913 to 5,503 s each on 4 vCPUs (AMD EPYC, Intel Xeon).", "r²SCAN relaxation in our DFT code, 128 runs (155 atoms): 96 to 713 s each on 16 vCPUs (AMD EPYC, Intel Xeon).", "HSE06 single point in our DFT code, 4 runs (155 atoms): 552 to 812 s each on 16 vCPUs (AMD EPYC)."]}